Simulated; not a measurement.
{"about": "The threshold displacement energy is the least kinetic energy that one atom of a crystal has to be given for a defect to be left behind. It decides which ions and electrons damage the crystal in plasma etching, ion implantation and electron microscopy, and it depends strongly on the direction of the kick.", "case": "Mg, bonded to 6 O, in MgO (rock salt structure), kicked in one direction (random direction 3, along [0.39 −0.47 −1], 32° from pointing at a bonded neighbour)", "series": ["Displacing Mg, bonded to 6 O, in MgO (rock salt structure), as the kick's direction (indexed in cubic axes) changes", "Displacing an atom A, bonded to 6 X, in crystals AX of the rock salt structure, with the kick's direction fixed (random direction 3, along [0.39 −0.47 −1], 32° from pointing at a bonded neighbour), as the crystal changes"], "method": "Born–Oppenheimer molecular dynamics in r²SCAN, in VASP (plane waves to 400 eV, the PAW files Mg, O_GW_new, the Γ point alone, no spin, and Gaussian smearing of 0.1 eV), in a cell of 184 atoms at the lattice constants of r²SCAN. One atom of the relaxed crystal is given the kick, and our own velocity Verlet integrator moves the atoms on VASP's forces. Friction on the half of the atoms that lie farthest from the kick stands in for the rest of the crystal. A trajectory ends once every atom is back on a site of its own element, though not necessarily its first one, or once the damage has stopped changing. What is left is then relaxed, and counts as damage if an atom is still out of place and the cell lies over 0.5 eV above the perfect one. The kick is raised in strides of 20%, or more while no atom gets far, and the first stride that leaves damage is halved. Where an atom first went over 1.8 bonds and came back, at under two thirds of the threshold, the kicks 9.5% on either side are tried too.", "limits": "The nuclei are classical and start at rest, with no thermal or zero-point motion, which would blur the threshold. The electrons stay in their lowest state without spin, so excited states and doping play no part. The cell as a whole is neutral, though a vacancy and an interstitial in it can take opposite charges. Damage counts as lasting if it's still there at the end, however small the barrier to its healing, so much of it may not survive at room temperature. A stronger kick doesn't always leave more damage, and a narrow window of damage can be missed between the kicks that were tried, or below them.", "tests_of_the_method": "The cell's size, the friction and the rules for ending a trajectory were tested without DFT, on 180 thresholds in eight classical models of Si, diamond, SiC, GaN, CdTe, quartz and MgO, against longer runs in cells of about 4,000 atoms with no friction, and with the damage relaxed in both. Of the thresholds for any damage, 60% were the same and 86% within 20%, but 8% differed by over a factor of 1.5, and those for a vacancy and an interstitial did about as well. In the same models a search in steps of 9.5% found a lower window of damage in a tenth of the cases, a median 30% lower. The PAW files' errors at short range are from two free atoms' energy in r²SCAN, in VASP at 400 eV, less that with all electrons, in PySCF. Of 24 relaxed vacancy–interstitial pairs that were drawn at random (in Al2O3, AlN, GaAs, Ge, MgO, Si3N4, SiC, SiGe, SiO2), and run for 0.5 ps at about 250 K, 24 lasted. ", "lab_check": "In oxides this method missed its check against measurements. It sets r²SCAN's least threshold for a vacancy and an interstitial, over 10 to 16 directions, against one study's least threshold for each atom, as measured by irradiation with electrons: Al in Al2O3, 16.4 against 18 eV (−9%, Radiation Effects 74, 181 (1983)); O in Al2O3, 21.6 against 76 eV (−72%, Radiation Effects 74, 181 (1983)); O in MgO, 19.7 against 49 eV (−60%, J. Chem. Phys. 90, 807 (1989)). Other measurements for O in Al2O3 run from 40 to 90 eV. The median error is 60%, against a pass mark of 25%. Of the 3 pairs whose measured values differ by a factor of 1.5 or more, 3 are in the right order, against a mark of 80%, and the error in their log ratios is 81% of those ratios' size, against a mark of 50%. That is 3 of the 6 atoms that were planned, and the rest were left out for their cost and their little use in chips. Our damage may be among any element and has to last only a picosecond or less, whereas a measurement is put down to one element, and sees only defects that last far longer. The cause of the miss isn't known. These lowest pairs were each run for 0.5 ps at about 280 K and at 890 K. That of O in Al2O3 healed in one of its two runs, but the next lowest, at 23.7 eV, lasted, as did the other two.", "crystal_in_r²SCAN": {"name": "MgO (rock salt structure)", "axes_in_which_directions_are_indexed_Å": {"a": [4.195, 0.0, 0.0], "b": [0.0, 4.195, 0.0], "c": [0.0, 0.0, 4.195]}, "volume_per_atom_Å³": 9.23, "masses_Da": {"Mg": 24.3, "O": 16.0}, "shortest_distance_between_the_supercell's_images_Å": 12.9, "the_struck_atom's_bonds_Å": {"O": [2.1, 2.1, 2.1, 2.1, 2.1, 2.1]}, "the_struck_atom's_Bader_charge": 1.66, "mean_Bader_charges": {"Mg": 1.66, "O": -1.66}}, "direction": {"name": "random direction 3, along [0.39 −0.47 −1], 32° from pointing at a bonded neighbour", "unit_vector": [0.335, -0.403, -0.852], "atoms_near_its_line": [{"element": "O", "ahead_Å": 0.7, "aside_Å": 1.98}, {"element": "O", "ahead_Å": 0.84, "aside_Å": 1.92}, {"element": "O", "ahead_Å": 1.79, "aside_Å": 1.1}, {"element": "Mg", "ahead_Å": 2.49, "aside_Å": 1.61}, {"element": "Mg", "ahead_Å": 2.63, "aside_Å": 1.37}, {"element": "O", "ahead_Å": 3.33, "aside_Å": 1.44}, {"element": "O", "ahead_Å": 4.28, "aside_Å": 1.93}, {"element": "O", "ahead_Å": 4.42, "aside_Å": 1.57}]}, "threshold_displacement_energy_in_r²SCAN": {"for_any_lasting_damage": {"eV": 59.0, "between_eV": [56.3, 61.6]}, "for_a_vacancy_and_an_interstitial": {"eV": 59.0, "between_eV": [56.3, 61.6]}, "about": "Each is the middle of the two kicks that it lies between. The second needs an empty site: one that is left over when as many sites as possible are each given an atom of their own, within 0.8 of their shortest bond, or 0.65 for an atom of another element that has a nearer site. The second is usually sought up to three times the first, or 153 eV. The first also counts switched bonds and swapped atoms, if they cost over 0.5 eV. Either counts damage among any of the crystal's elements, and not only the struck one."}, "kicks_tried_in_r²SCAN": [{"kick_eV": 11.9, "outcome": "no damage: the crystal healed", "farthest_move_of_the_struck_atom_Å": 1.49, "most_kinetic_energy_of_another_atom_eV": 2.3, "fs": 121, "steps": 44, "drift_in_energy_as_percent_of_the_kick": 1.7}, {"kick_eV": 14.3, "outcome": "no damage: the crystal healed", "farthest_move_of_the_struck_atom_Å": 1.68, "most_kinetic_energy_of_another_atom_eV": 2.7, "fs": 120, "steps": 46, "drift_in_energy_as_percent_of_the_kick": 1.6}, {"kick_eV": 17.2, "outcome": "no damage: the crystal healed", "farthest_move_of_the_struck_atom_Å": 1.85, "most_kinetic_energy_of_another_atom_eV": 3.3, "fs": 96, "steps": 39, "drift_in_energy_as_percent_of_the_kick": 1.2}, {"kick_eV": 20.6, "outcome": "no damage: the crystal healed", "farthest_move_of_the_struck_atom_Å": 2.0, "most_kinetic_energy_of_another_atom_eV": 3.9, "fs": 102, "steps": 43, "drift_in_energy_as_percent_of_the_kick": 1.1}, {"kick_eV": 24.8, "outcome": "no damage: the crystal healed", "farthest_move_of_the_struck_atom_Å": 2.15, "most_kinetic_energy_of_another_atom_eV": 4.5, "fs": 111, "steps": 51, "drift_in_energy_as_percent_of_the_kick": 1.0}, {"kick_eV": 29.7, "outcome": "no damage: the crystal healed", "farthest_move_of_the_struck_atom_Å": 2.29, "most_kinetic_energy_of_another_atom_eV": 5.2, "fs": 121, "steps": 61, "drift_in_energy_as_percent_of_the_kick": 0.8}, {"kick_eV": 35.7, "outcome": "no damage: the crystal healed", "farthest_move_of_the_struck_atom_Å": 2.45, "most_kinetic_energy_of_another_atom_eV": 8.1, "fs": 143, "steps": 78, "drift_in_energy_as_percent_of_the_kick": 0.7}, {"kick_eV": 42.8, "outcome": "no damage: the crystal healed", "farthest_move_of_the_struck_atom_Å": 2.69, "most_kinetic_energy_of_another_atom_eV": 11.7, "fs": 155, "steps": 97, "drift_in_energy_as_percent_of_the_kick": 0.9}, {"kick_eV": 51.4, "outcome": "no damage: the crystal healed", "farthest_move_of_the_struck_atom_Å": 3.22, "most_kinetic_energy_of_another_atom_eV": 15.7, "fs": 269, "steps": 145, "drift_in_energy_as_percent_of_the_kick": 0.9}, {"kick_eV": 56.3, "outcome": "no damage: the crystal healed", "farthest_move_of_the_struck_atom_Å": 3.51, "most_kinetic_energy_of_another_atom_eV": 17.5, "fs": 269, "steps": 151, "drift_in_energy_as_percent_of_the_kick": 0.6}, {"kick_eV": 61.6, "outcome": "damage (empty sites: 1 Mg; atoms between sites or sharing one: 1 Mg)", "farthest_move_of_the_struck_atom_Å": 4.54, "most_kinetic_energy_of_another_atom_eV": 19.1, "stored_energy_eV": 9.42, "fs": 607, "steps": 228, "drift_in_energy_as_percent_of_the_kick": 0.8}], "course_of_the_weakest_damaging_kick_in_r²SCAN": {"kick_eV": 61.6, "columns": ["fs", "the struck atom's distance from its site, Å", "its kinetic energy, eV", "the cell's potential energy, eV"], "rows": [[3.05, 0.67, 58.01, 3.54], [4.6, 0.99, 51.99, 9.15], [6.75, 1.41, 42.44, 15.21], [10.37, 2.02, 35.45, 16.29], [15.11, 2.7, 15.1, 32.16], [22.88, 3.26, 6.08, 26.56], [33.99, 3.73, 1.29, 37.14], [50.71, 3.62, 0.59, 39.79], [78.89, 3.45, 0.7, 40.02], [114.62, 3.78, 0.19, 36.78], [173.06, 3.4, 0.27, 32.22], [256.71, 3.95, 0.75, 24.53], [386.31, 4.2, 0.07, 20.49], [576.9, 4.48, 0.07, 14.12]], "highest_potential_energy": {"eV": 44.43, "as_percent_of_the_kick": 72, "fs": 64.6, "the_struck_atom's_distance_from_its_site_Å": 3.34}, "most_kinetic_energy_of_another_atom": {"element": "O", "eV": 19.11, "fs": 19.2}, "closest_approaches_Å": {"Mg–Mg": 1.53, "Mg–O": 1.21, "O–O": 1.37}, "error_of_the_PAW_files_for_two_free_atoms_that_close_as_percent_of_the_kick": {"Mg–Mg": -0.7, "Mg–O": 0.8, "O–O": 0.1}}, "what_it_leaves_in_r²SCAN": {"kick_eV": 61.6, "the_struck_atom_ends": "on another site of its own element, 4.4 Å from its start", "empty_sites": [{"element": "Mg", "from_the_struck_atom's_site_Å": 0.0}], "atoms_out_of_place": 1, "those_atoms": [{"atom": "another Mg (number 126)", "moved_Å": 1.81, "nearest_site": "Mg", "from_that_site_Å": 1.69, "from_the_nearest_empty_site_or_its_periodic_image_Å": 3.61, "neighbours_Å": [["O", 1.82], ["O", 1.83], ["O", 1.83], ["O", 1.84], ["Mg", 2.23], ["Mg", 2.27], ["Mg", 2.3], ["Mg", 2.3]]}], "atoms_that_took_a_like_atom's_site": 1, "stored_energy_eV": 9.42, "stored_as_percent_of_the_kick": 15}, "energies_by_method": {"about": "Single points in VASP, without spin, on the r²SCAN structures from the kick of 61.6 eV, each less the perfect cell's energy in the same method. They show how far the methods agree on the energies behind the threshold, and aren't thresholds themselves.", "potential_energy_of_its_highest_frame": {"r²SCAN": {"eV": 44.43}, "PBEsol": {"eV": 42.46, "percent_over_r²SCAN": -4.4}, "RPBE": {"eV": 44.63, "percent_over_r²SCAN": 0.5}, "HSE06": {"eV": 44.09, "percent_over_r²SCAN": -0.8}, "with_other_settings": {"r²SCAN on four k-points": {"eV": 44.42, "percent_over_r²SCAN": 0.0}}, "the_methods_agree_on_its_sign": true}, "energy_stored_in_the_relaxed_damage": {"r²SCAN": {"eV": 9.42}, "PBEsol": {"eV": 9.28, "percent_over_r²SCAN": -1.5}, "RPBE": {"eV": 9.71, "percent_over_r²SCAN": 3.1}, "HSE06": {"eV": 9.29, "percent_over_r²SCAN": -1.4}, "with_other_settings": {"r²SCAN on four k-points": {"eV": 9.42, "percent_over_r²SCAN": 0.0}}, "the_methods_agree_on_its_sign": true}, "spin": "In r²SCAN, a start from parallel moments on the atoms around the damage finds no lower state with spin."}, "projectiles_from_r²SCAN's_threshold_for_any_damage": {"about": "The least energy with which each could hand a free atom of this element 59.0 eV, in one head-on collision. These aren't a real ion's thresholds: it loses energy on its way in and pushes on several atoms at once, but in a compound can hand on more by way of another element's atom.", "ions_eV": {"H": 386.0, "He": 121.0, "B": 69.2, "F": 59.9, "Ar": 62.7, "As": 79.8, "Xe": 112.0}, "electron_keV": 453.0}, "structures": {"about": "Lengths are in Å, positions are Cartesian, and atoms are counted from 0.", "primitive_cell": {"symbols": ["Mg", "O"], "cell": [[0.0, 2.0975, 2.0975], [2.0975, 0.0, 2.0975], [2.0975, 2.0975, 0.0]], "positions": [[0.0, 0.0, 0.0], [2.0975, 2.0975, 2.0975]]}, "struck_atom_of_the_primitive_cell": 0, "supercell_in_primitive_vectors": [[5, -2, -3], [3, 3, -2], [4, -2, 2]], "struck_atom_of_the_supercell": {"number": 0, "starts_at": [0.0, 0.0, 0.0]}, "supercell_after_the_kick_of_61.6_eV": {"symbols": ["Mg", "O", "Mg", "O", "Mg", "O", "Mg", "O", "Mg", "O", "Mg", "O", "Mg", "O", "Mg", "O", "Mg", "O", "Mg", "O", "Mg", "O", "Mg", "O", "Mg", "O", "Mg", "O", "Mg", "O", "Mg", "O", "Mg", "O", "Mg", "O", "Mg", "O", "Mg", "O", "Mg", "O", "Mg", "O", "Mg", "O", "Mg", "O", "Mg", "O", "Mg", "O", "Mg", "O", "Mg", "O", "Mg", "O", "Mg", "O", "Mg", "O", "Mg", "O", "Mg", "O", "Mg", "O", "Mg", "O", "Mg", "O", "Mg", "O", "Mg", "O", "Mg", "O", "Mg", "O", "Mg", "O", "Mg", "O", "Mg", "O", "Mg", "O", "Mg", "O", "Mg", "O", "Mg", "O", "Mg", "O", "Mg", "O", "Mg", "O", "Mg", "O", "Mg", "O", "Mg", "O", "Mg", "O", "Mg", "O", "Mg", "O", "Mg", "O", "Mg", "O", "Mg", "O", "Mg", "O", "Mg", "O", "Mg", "O", "Mg", "O", "Mg", "O", "Mg", "O", "Mg", "O", "Mg", "O", "Mg", "O", "Mg", "O", "Mg", "O", "Mg", "O", "Mg", "O", "Mg", "O", "Mg", "O", "Mg", "O", "Mg", "O", "Mg", "O", "Mg", "O", "Mg", "O", "Mg", "O", "Mg", "O", "Mg", "O", "Mg", "O", "Mg", "O", "Mg", "O", "Mg", "O", "Mg", "O", "Mg", "O", "Mg", "O", "Mg", "O", "Mg", "O", "Mg", "O"], "cell": [[-10.4877, 4.1951, 6.2926], [2.0975, 2.0975, 12.5853], [0.0, 12.5853, 4.1951]], "positions": [[0.29, -0.28, -4.4], [2.12, 2.1, 2.12], [0.01, 2.03, 2.08], [2.1, 4.2, 4.19], [0.0, 6.31, 2.1], [2.1, 8.38, 4.19], [-2.1, 2.08, 4.18], [-0.03, 4.23, 6.2], [-0.01, 4.2, 4.16], [2.09, 6.3, 6.28], [-0.01, 2.09, 6.25], [2.09, 4.25, 8.3], [-4.21, 4.19, 4.17], [-2.1, 6.29, 6.3], [-2.11, 6.3, 4.18], [-0.01, 8.4, 6.3], [0.0, 8.39, 4.18], [2.1, 10.49, 6.29], [-2.18, 4.19, 6.2], [-0.03, 6.35, 8.37], [0.0, 6.38, 6.21], [2.1, 8.39, 8.39], [-0.31, 4.49, 8.06], [2.11, 6.3, 10.49], [-6.28, 4.19, 6.29], [-4.2, 6.31, 8.39], [-4.21, 6.31, 6.29], [-2.11, 8.41, 8.4], [-2.1, 8.41, 6.29], [0.0, 10.48, 8.42], [0.0, 10.56, 6.23], [2.12, 12.58, 8.4], [-4.22, 4.2, 8.39], [-2.09, 6.28, 10.47], [-2.17, 6.37, 8.39], [0.0, 8.39, 10.49], [0.0, 8.43, 8.38], [2.1, 10.47, 10.48], [-2.12, 4.19, 10.51], [-0.01, 6.3, 12.58], [0.0, 6.31, 10.51], [2.1, 8.4, 12.58], [0.06, 4.13, 12.65], [2.1, 6.33, 14.71], [-8.37, 6.24, 6.37], [-6.29, 8.4, 8.4], [-6.29, 8.39, 6.3], [-4.2, 10.49, 8.4], [-4.19, 10.49, 6.3], [-2.11, 12.59, 8.42], [-2.04, 12.58, 6.28], [0.0, 14.7, 8.41], [-8.46, 4.19, 8.33], [-6.28, 6.29, 10.48], [-6.29, 6.29, 8.39], [-4.19, 8.39, 10.49], [-4.21, 8.41, 8.39], [-2.1, 10.49, 10.5], [-2.09, 10.5, 8.39], [0.01, 12.59, 10.5], [0.0, 12.57, 8.41], [2.12, 14.67, 10.46], [-6.3, 4.19, 10.47], [-4.18, 6.29, 12.57], [-4.19, 6.29, 10.48], [-2.1, 8.39, 12.58], [-2.1, 8.4, 10.49], [-0.01, 10.49, 12.59], [0.0, 10.48, 10.49], [2.11, 12.51, 12.55], [-4.19, 4.19, 12.59], [-2.1, 6.29, 14.67], [-2.08, 6.28, 12.59], [-0.01, 8.39, 14.68], [-0.01, 8.39, 12.59], [2.09, 10.48, 14.67], [-2.09, 4.18, 14.69], [-0.02, 6.3, 16.76], [0.0, 6.29, 14.68], [2.09, 8.41, 16.76], [-8.39, 8.39, 8.39], [-6.29, 10.49, 10.49], [-6.29, 10.49, 8.39], [-4.2, 12.58, 10.5], [-4.2, 12.58, 8.39], [-2.11, 14.7, 10.48], [-8.39, 6.28, 10.47], [-6.29, 8.39, 12.58], [-6.29, 8.4, 10.48], [-4.2, 10.49, 12.59], [-4.2, 10.49, 10.49], [-2.1, 12.59, 12.59], [-2.11, 12.58, 10.49], [-0.06, 14.69, 12.5], [-6.23, 6.29, 12.53], [-4.19, 8.39, 14.68], [-4.19, 8.39, 12.58], [-2.1, 10.48, 14.68], [-2.1, 10.49, 12.58], [-0.01, 12.56, 14.69], [-0.01, 12.56, 12.58], [2.11, 14.69, 14.46], [-4.17, 6.29, 14.68], [-2.1, 8.39, 16.78], [-2.1, 8.39, 14.68], [-0.02, 10.47, 16.79], [0.0, 10.48, 14.69], [2.08, 12.46, 16.77], [-8.39, 12.59, 8.41], [-6.28, 14.67, 10.49], [-6.29, 14.68, 8.4], [-4.21, 16.78, 10.48], [-8.38, 10.5, 10.47], [-6.3, 12.58, 12.59], [-6.31, 12.6, 10.49], [-4.2, 14.68, 12.58], [-4.21, 14.67, 10.48], [-2.16, 16.8, 12.57], [-8.38, 8.4, 12.53], [-6.3, 10.48, 14.68], [-6.29, 10.49, 12.58], [-4.2, 12.58, 14.68], [-4.21, 12.58, 12.58], [-2.12, 14.67, 14.68], [-2.13, 14.67, 12.58], [0.0, 16.77, 14.71], [-9.49, 7.39, 15.62], [-6.26, 8.4, 16.79], [-6.27, 8.39, 14.67], [-4.19, 10.49, 16.78], [-4.2, 10.48, 14.68], [-2.11, 12.57, 16.78], [-2.14, 12.55, 14.69], [-0.17, 14.66, 16.88], [-0.16, 14.47, 15.01], [2.12, 16.94, 16.88], [-6.29, 6.29, 16.85], [-4.18, 8.41, 18.89], [-4.18, 8.39, 16.79], [-2.1, 10.49, 18.88], [-2.1, 10.49, 16.79], [-0.01, 12.58, 18.9], [0.05, 12.58, 16.86], [2.1, 14.68, 19.03], [-8.45, 14.75, 10.49], [-6.28, 16.78, 12.6], [-8.4, 12.61, 12.57], [-6.29, 14.68, 14.68], [-6.31, 14.69, 12.57], [-4.19, 16.78, 14.68], [-8.38, 10.52, 14.67], [-6.29, 12.59, 16.78], [-6.3, 12.59, 14.67], [-4.21, 14.68, 16.79], [-4.21, 14.68, 14.68], [-2.1, 16.78, 16.78], [-8.17, 8.54, 17.11], [-6.28, 10.5, 18.88], [-6.25, 10.52, 16.79], [-4.19, 12.58, 18.88], [-4.19, 12.58, 16.79], [-2.13, 14.68, 18.92], [-2.16, 14.68, 16.86], [0.0, 16.78, 18.9], [-8.4, 14.68, 14.66], [-6.28, 16.78, 16.78], [-8.39, 12.59, 16.78], [-6.28, 14.67, 18.88], [-6.29, 14.67, 16.78], [-4.18, 16.77, 18.88], [-8.39, 10.55, 18.95], [-6.29, 12.59, 20.98], [-6.28, 12.59, 18.89], [-4.2, 14.68, 20.98], [-4.19, 14.67, 18.9], [-2.1, 16.78, 20.98], [-8.38, 16.71, 16.73], [-6.21, 18.86, 18.84], [-8.39, 14.66, 18.88], [-6.3, 16.79, 20.96], [-6.22, 16.71, 18.89], [-4.18, 18.88, 20.95], [-8.38, 16.8, 21.04], [-6.16, 18.89, 23.06]]}}, "run_times": ["r²SCAN relaxation of the crystal's own cell in VASP (2 atoms): 17 s on 16 vCPUs (AMD EPYC).", "r²SCAN relaxation in VASP (184 atoms): 409 s on 32 vCPUs (AMD EPYC).", "a leg of a r²SCAN trajectory in VASP, 19 runs (184 atoms): 573 to 3,723 s each on 32 vCPUs (AMD EPYC, Intel Xeon).", "r²SCAN relaxation after a trajectory, in VASP (184 atoms): 710 s on 32 vCPUs (AMD EPYC).", "single points in VASP (r²SCAN, PBEsol, RPBE), 3 runs (184 atoms): 155 to 245 s each on 32 vCPUs (AMD EPYC, Intel Xeon).", "single point in VASP (r²SCAN), 4 runs (184 atoms): 205 to 385 s each on 32 vCPUs (AMD EPYC, Intel Xeon).", "single points in VASP (r²SCAN, HSE06), 3 runs (184 atoms): 754 to 896 s each on 32 vCPUs (AMD EPYC, Intel Xeon).", "r²SCAN single point in VASP, with Bader's charges by critic2 (184 atoms): 137 s on 32 vCPUs (AMD EPYC)."]}